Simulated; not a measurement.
{"formula": "Rb2Ag2VTe4", "space_group": "C222", "property": "magnetic ground state among collinear orders", "method": {"name": "r²SCAN+rVV10", "program": "dft", "known_error": "On metals of V to Ni other than oxides and halides in our tests, it told rightly whether a magnet has a net moment or is an antiferromagnet in 82 of 96, made strong magnets' net moments 14% too large on average, and gave moments to 13 of 22 that have no magnetic order. Its competing phases and elements may have used any of our builds. Put on one zero, their energies agreed within 0.13 meV per atom in nine of ten, but about one magnetic run in fifty ended in another state."}, "notes": ["The moments are spins alone, and a site's is that within a sphere whose radius is about 0.4 of its atom's shortest bond.", "The values with spin–orbit coupling rest on a further run, with no atom moved and the spins started along c. All the others leave it out.", "The polarisation is averaged over about 0.1 eV.", "r²SCAN+rVV10 can give a metal moments that are too large, or that the real one lacks, and can choose the wrong order."], "caution": "Some of these results are doubtful; see the notes after them.", "values": {"magnetic_order": "ferromagnetic", "kind_of_order_is_decided_in_this_method": false, "net_moment_μB_per_formula_unit": 1.0, "magnetisation_T": 0.039, "site_moments_μB": {"V": 1.39, "Te": -0.06}, "spin_polarisation_at_fermi_level_percent": 100, "whole_band_gap_of_the_insulating_spin_eV": 1.33, "with_spin_orbit": {"sizes_of_spin_moments_μB": {"V": 1.42}, "net_spin_moment_μB_per_formula_unit": 1.02}, "without_it_on_the_same_k_points": {"sizes_of_spin_moments_μB": {"V": 1.4}, "net_spin_moment_μB_per_formula_unit": 1.0}, "list_of_orders": [{"order": "parallel spins", "energy_meV_per_magnetic_atom": 0}, {"order": "spins opposed in none of the V–V pairs at 6.44 Å, none at 6.49 Å and all at 7.85 Å", "energy_meV_per_magnetic_atom": 3.8}, {"order": "spins opposed in all of the V–V pairs at 6.44 Å, none at 6.49 Å and all at 7.85 Å", "energy_meV_per_magnetic_atom": 7.2}, {"order": "spins opposed in all of the V–V pairs at 6.44 Å, none at 6.49 Å and none at 7.85 Å", "energy_meV_per_magnetic_atom": 8.8}]}, "structure": {"cell": {"a": 6.487, "b": 14.288, "c": 6.437}, "sites": [["Rb", "4k", 0.25, 0.25, 0.2639], ["Ag", "2a", 0, 0, 0], ["Ag", "2c", 0.5, 0, 0.5], ["V", "2b", 0, 0.5, 0], ["Te", "8l", 0.2296, 0.3911, 0.7718]], "relaxed_in": "r²SCAN+rVV10", "starting_structure": "a calculated one, made by putting other elements into a structure from the Materials Project or the Crystallography Open Database and relaxing it with the learned potential PET-OMat"}, "ground_state": {"method": "r²SCAN+rVV10", "program": "dft", "energy_above_hull_meV_per_atom": 36}, "notes_on_the_results": {"notes": ["By their coarse meshes of k-points, the list's energies can be several meV off.", "The magnetic order is undecided, since the lowest states are too close to rank with confidence. One of them has opposed spins and no net moment, and the values are for another.", "This is the lowest state found from eight collinear starts. The list's distances and energies, per V, are from rougher runs with fewer k-points, on the structure relaxed from parallel spins. With the full k-points, and relaxed only where that promised a gain, the best other state lies 2.4 meV per V higher. The list leaves out further states, from +9.7 up.", "It is a half-metal, with its gap in the minority spin."]}}